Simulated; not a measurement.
{"formula": "MgHfO3", "space_group": "R3c", "property": "Seebeck coefficient against doping and temperature", "of": {"carriers": "holes"}, "method": {"name": "Boltzmann equation at a constant relaxation time, on r²SCAN's bands with spin–orbit coupling", "program": "The DFT code and BoltzTraP2 26.3.1"}, "notes": ["BoltzTraP2 interpolated the bands from 221 k-points that symmetry leaves distinct, and misses further points near the edges by about 1 meV.", "Each mass is that of one parabolic band with as many holes and the same conductivity or Seebeck coefficient.", "The values without an axis are for grains of all orientations side by side.", "While one sign of carrier conducts, the coefficient depends on how the relaxation time changes with energy, and not on its length. The second set of values has scattering in proportion to the density of states, which in doped crystals missed measurements by more, nearly always falling short, and sometimes had the wrong sign.", "Doping only moves the Fermi level in the static crystal's bands, which is crude at 10²¹ per cm³. Phonon drag and polarons are left out, and whether the crystal can be so doped or so heated isn't calculated.", "The remaining notes are on the crystal's structure and ground state.", "The gap in r²SCAN is typically 20 to 30% too narrow, by our tests."], "caution": "Some of these results are doubtful; see the notes after them.", "structure": {"cell": {"a": 5.262, "c": 14.206}, "sites": [["Mg", "6a", 0, 0, 0], ["Hf", "6a", 0, 0, 0.2106], ["O", "18b", 0.0345, 0.3618, 0.2739]], "relaxed_in": "r²SCAN", "starting_structure": "a calculated one, made by putting other elements into a structure from the Materials Project or the Crystallography Open Database and relaxing it with the learned potential PET-OMat"}, "values": {"net_doping_per_cm3": [1e+18, 1e+19, 1e+20, 1e+21], "seebeck_coefficient_microvolt_per_K": {"300 K": [741, 543, 348, 179], "600 K": [852, 654, 456, 263], "900 K": [896, 698, 500, 303]}, "seebeck_coefficient_with_scattering_by_density_of_states_microvolt_per_K": {"300 K": [652, 454, 258, 78], "600 K": [764, 566, 369, 179], "900 K": [832, 633, 435, 242]}, "seebeck_coefficient_by_axis_microvolt_per_K": {"a": {"300 K": [732, 534, 339, 170], "600 K": [847, 649, 451, 259], "900 K": [895, 696, 498, 302]}, "c": {"300 K": [761, 563, 368, 195], "600 K": [861, 662, 465, 270], "900 K": [900, 702, 503, 306]}}, "conductivity_over_relaxation_time_1e18_per_ohm_m_s": {"300 K": [0.0079, 0.079, 0.78, 6.9], "600 K": [0.0051, 0.051, 0.5, 4.8], "900 K": [0.0038, 0.038, 0.37, 3.6]}, "conductivity_over_relaxation_time_by_axis_1e18_per_ohm_m_s": {"a": {"300 K": [0.008, 0.08, 0.79, 6.7], "600 K": [0.0048, 0.048, 0.48, 4.5], "900 K": [0.0035, 0.035, 0.35, 3.4]}, "c": {"300 K": [0.0076, 0.076, 0.76, 7.3], "600 K": [0.0055, 0.055, 0.55, 5.3], "900 K": [0.0042, 0.042, 0.42, 4.1]}}, "fermi_level_below_the_valence_band_top_eV": {"300 K": [-0.16, -0.1, -0.03, 0.04], "600 K": [-0.39, -0.27, -0.15, -0.03], "900 K": [-0.64, -0.47, -0.29, -0.1]}, "conductivity_mass_in_electron_masses": {"300 K": [3.6, 3.6, 3.6, 4.1], "600 K": [5.6, 5.6, 5.6, 5.9], "900 K": [7.5, 7.5, 7.5, 7.8]}, "seebeck_mass_in_electron_masses": {"300 K": [6.8, 6.8, 6.9, 8.0], "600 K": [8.0, 8.1, 8.1, 8.2], "900 K": [7.6, 7.6, 7.6, 7.5]}, "highest_power_factor_over_relaxation_time_1e10_W_per_m_K2_s": {"300 K": 22, "600 K": 33, "900 K": 33}, "doping_at_that_power_factor_per_cm3": {"300 K": 1e+21, "600 K": 1e+21, "900 K": 1e+21}, "seebeck_coefficient_at_that_power_factor_microvolt_per_K": {"300 K": 179, "600 K": 263, "900 K": 303}, "gap_of_these_bands_eV": 5.83}, "ground_state": {"method": "r²SCAN", "program": "dft", "energy_above_hull_meV_per_atom": 32, "magnetic_order": "none"}, "notes_on_the_results": {"notes": ["The bands have a gap of 5.83 eV, against a gap of 5.91 eV without spin–orbit coupling.", "Within 0.3 eV of their top, the valence bands have maxima at Γ (one valley), at Γ (one valley, 0.04 eV lower), at Γ (one valley, 0.12 eV lower), at the zone-boundary point k = (0.5, 0, 0.5) (3 valleys, 0.14 eV lower) and further off at other points. Here k is in the reciprocal axes of the conventional cell. Valleys with a barrier of under 15 meV between them count as one.", "The highest power factor is sought among the dopings of 10¹⁷ to 10²¹ per cm³ that give the coefficient the carriers' own sign, and leave the Fermi level within 0.5 eV of the gap. At 300, 600 and 900 K it is still rising at one of those limits."], "on_the_method": {"known_error": "In our only tests with gaps over 1 eV in r²SCAN, on three oxides and TiCoSb, whose gaps reach 2.2 eV, it fell short of all 14 measured coefficients, typically by a third."}}, "run_times": {"this_property": ["r²SCAN+SOC single point with band energies, 2 runs (10 atoms, 108 k-points): 16 s (bands at 44 k-points) and 43 s (bands at 210 k-points) on 16 vCPUs (AMD EPYC).", "r²SCAN+SOC single point with band energies (10 atoms, 108 k-points, bands at 3 k-points): 14 s on 4 vCPUs (AMD EPYC).", "BoltzTraP2, band interpolation and Boltzmann transport (10 atoms, 28 bands, 221 irreducible k-points): 16 s on 4 vCPUs (Intel Xeon).", "BoltzTraP2, band interpolation and search for valleys (10 atoms, 28 bands, 221 irreducible k-points): 3 s on 4 vCPUs (Intel Xeon).", "Together these used 18 vCPU-minutes."]}}